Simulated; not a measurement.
{"formula": "AgPd2S3", "space_group": "P-3m1", "property": "lattice thermal conductivity", "of": {"temperature_K": 600}, "method": {"name": "the phonons' Boltzmann equation with three-phonon, four-phonon and isotope scattering, and wave-like tunnelling between branches, on forces from r²SCAN", "program": "The DFT code, phono3py 4.13 and FourPhonon 1.3, with our own scripts for the force constants", "known_error": "In our test of r²SCAN near 300 K on 7 crystals with such strongly damped phonons, it was typically a factor of 1.4 from the measured value, and mostly too low."}, "notes": ["The crystal is taken as perfectly ordered, and any mixing of its elements on one kind of site, as in a solid solution, would usually lower the conductivity, and greatly if their masses differ widely.", "The conductivity is a mean over directions, for the perfect lattice as it is at 0 K, whether or not that survives to this temperature.", "The force constants were fitted to the forces in 90 randomly displaced supercells, without the long-range forces of Born charges, for which the crystal's gap in r²SCAN is too narrow.", "The strongest bonds set the cubic forces' share, which says little of a loosely held atom.", "The carriers' medians are weighted by the heat that each mode carries, and that of the free path needn't be the product of the other two. These medians follow whichever modes still carry the heat, so more scattering can raise them.", "The carriers' speed along a direction is only its part that way, and the figures that name no direction are of the mean.", "Branches are counted from the lowest at each wavevector.", "The phonons' mesh has 891 wavevectors, and a listed mode's share of the heat is that of all its equivalent wavevectors together. The modes nearest Γ also stand for the longer waves that the mesh misses, so their shares, and those of the lowest frequencies, depend on the mesh. The four-phonon rates are sampled at random, so the lifetime and share of a mode that is scattered mostly that way can be far off.", "Tunnelling between branches is in the conductivity, and is left out of the shares of the heat and of the medians.", "An element's sites are numbered in the order in which the structure lists them.", "Wavevectors q are in the reciprocal axes of the conventional cell.", "The remaining notes are on the crystal's structure and ground state.", "r²SCAN puts Cu's and Ag's filled d levels too high, so such a compound's gap is typically 0.6 to 1.1 eV too narrow, and can close."], "caution": "Some of these results are doubtful; see the notes after them.", "structure": {"cell": {"a": 7.032, "c": 5.161}, "sites": [["Ag", "2d", "1/3", "2/3", 0.3837], ["Pd", "1a", 0, 0, 0], ["Pd", "3e", 0.5, 0, 0], ["S", "6i", 0.173, 0.827, 0.7654]], "relaxed_in": "r²SCAN", "starting_structure": "a calculated one from the Alexandria database"}, "values": {"conductivity_W_per_m_K": 0.9, "conductivity_by_axis_W_per_m_K": {"a": 1.1, "b": 1.1, "c": 0.41}, "isotopically_pure_conductivity_W_per_m_K": 0.91, "conductivity_in_100_nm_grains_W_per_m_K": 0.82, "conductivity_by_axis_within_one_100_nm_grain_W_per_m_K": {"a": 1.0, "b": 1.0, "c": 0.37}, "frequency_below_which_heat_is_carried_in_100_nm_grains_cm-1": {"50%": 53, "90%": 268}, "percent_of_heat_by_the_lowest_three_branches_in_100_nm_grains": 51, "lattice_thermal_diffusivity_mm2_per_s": 0.41, "isochoric_heat_capacity_MJ_per_m3_K": 2.2, "heat_carriers": {"median_free_path_nm": 3.1, "median_speed_km_per_s": 1.7, "median_lifetime_ps": 2.0, "percent_of_heat_capacity_that_carries_half_the_heat": 1.8}, "heat_carriers_along_the_best_direction": {"median_speed_km_per_s": 1.3, "median_lifetime_ps": 1.8, "percent_of_heat_capacity_that_carries_half_the_heat": 1.5}, "heat_carriers_along_the_worst_direction": {"median_speed_km_per_s": 1.0, "median_lifetime_ps": 3.5, "percent_of_heat_capacity_that_carries_half_the_heat": 0.41}, "frequency_below_which_heat_is_carried_cm-1": {"50%": 42, "90%": 251}, "percent_of_heat_by_frequency_cm-1": {"0 to 50": 55, "50 to 100": 16, "100 to 150": 11, "150 to 200": 7, "200 to 250": 2, "250 to 300": 7, "over 300": 3}, "percent_of_heat_by_branch": {"1": 18, "2": 24, "3": 14, "4": 2, "5": 1, "6": 2, "7 to 36": 38}, "modes_that_carry_the_most_heat": [{"branch": 2, "at": "q = (1/9, 0, 0)", "equivalent_wavevectors": 6, "frequency_cm-1": 14, "speed_km_per_s": 2.4, "lifetime_ps": 36, "percent_of_heat": 6.9}, {"branch": 3, "at": "q = (1/9, 0, 0)", "equivalent_wavevectors": 6, "frequency_cm-1": 26, "speed_km_per_s": 4.0, "lifetime_ps": 12, "percent_of_heat": 6.4}, {"branch": 1, "at": "q = (1/9, 0, 1/11)", "equivalent_wavevectors": 6, "frequency_cm-1": 14, "speed_km_per_s": 1.9, "lifetime_ps": 23, "percent_of_heat": 2.5}, {"branch": 2, "at": "q = (2/9, 0, 1/11)", "equivalent_wavevectors": 6, "frequency_cm-1": 26, "speed_km_per_s": 2.0, "lifetime_ps": 21, "percent_of_heat": 2.0}, {"branch": 2, "at": "q = (1/9, 0, 1/11)", "equivalent_wavevectors": 6, "frequency_cm-1": 15, "speed_km_per_s": 1.9, "lifetime_ps": 18, "percent_of_heat": 2.0}, {"branch": 2, "at": "q = (1/9, 1/9, 1/11)", "equivalent_wavevectors": 12, "frequency_cm-1": 26, "speed_km_per_s": 2.3, "lifetime_ps": 7.0, "percent_of_heat": 1.9}, {"branch": 1, "at": "q = (0, 1/9, 1/11)", "equivalent_wavevectors": 6, "frequency_cm-1": 16, "speed_km_per_s": 1.9, "lifetime_ps": 15, "percent_of_heat": 1.7}, {"branch": 3, "at": "q = (0, 1/9, 1/11)", "equivalent_wavevectors": 6, "frequency_cm-1": 30, "speed_km_per_s": 3.4, "lifetime_ps": 4.6, "percent_of_heat": 1.6}], "heat_capacity_weighted_anharmonic_linewidth_percent_of_frequency": 5.3, "that_linewidth_without_four_phonon_scattering_percent": 3.4, "cubic_forces_at_classical_thermal_displacements_percent_of_harmonic": 25, "four_phonon_percent_of_heat_carrying_phonons_scattering": 29, "tunnelling_percent_of_conductivity": 28}, "ground_state": {"method": "r²SCAN", "program": "dft", "energy_above_hull_meV_per_atom": 29, "magnetic_order": "none"}, "notes_on_the_results": {"notes": ["The conductivity would be 33% higher without four-phonon scattering, and unchanged in the relaxation-time approximation.", "Our own correction for the longest sound waves, which phono3py's mesh samples poorly, gives 8% of the conductivity.", "The grains' walls are taken to scatter every phonon. The conductivity in grains includes 0.25 W/(m K) of tunnelling, which was calculated again with the walls' scattering added to the modes' widths. The values by axis within one grain include tunnelling.", "Tunnelling isn't calculated again for the mean values without four-phonon scattering and with one isotope of each element, but is held at 0.25 W/(m K).", "By the fitted force constants, the lowest optical mode at Γ is 63 cm⁻¹, moving the atoms mostly perpendicular to c, with 65% of its kinetic energy on Ag, 23% on Pd (17% on Pd2) and 12% on S; and the lowest mode of the waves that double the cell, at A, is 28 cm⁻¹, moving the atoms mostly perpendicular to c, with 57% of its kinetic energy on Pd (43% on Pd2 and 13% on Pd1), 27% on S and 17% on Ag. Under 40 cm⁻¹ the fit can be off by tens of cm⁻¹, and can hide a weak instability. A mode can be low because its atoms are heavy, so these shares needn't show which atom is held most loosely.", "At 600 K its phonons are strongly damped. Heat then also shifts their frequencies, which is left out, and can change the value by a third or more.", "A separate calculation of its harmonic spectrum, by frozen waves, found no imaginary mode at its own wavevectors."]}, "run_times": {"this_property": ["Drawing of randomly displaced supercells: 2 s on 4 vCPUs (AMD EPYC).", "r²SCAN single point, 94 runs: from 12 s (48 atoms, 18 k-points) to 64 s (60 atoms, 36 k-points) on 16 vCPUs, summing to 39 min.", "phono3py and FourPhonon, phonon Boltzmann transport with three-phonon scattering and randomly sampled four-phonon processes, after a fit of force constants to given forces (12 atoms, 891 three-phonon q-points): 3.2 min on 16 vCPUs (AMD EPYC).", "Together these used 11 vCPU-hours."]}}